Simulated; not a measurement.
{"formula": "SiAs4Se8", "space_group": "F-43m", "property": "point defect", "of": {"defect": "Se on Si's site"}, "method": {"name": "r²SCAN+rVV10 supercell at one k-point, searched from several starting structures in PBEsol, corrected for its size, and set against HSE06's band edges", "program": "VASP 6.6.1, with our DFT code for the band edges and the permittivity, and pydefect 0.10.1 for the correction"}, "notes": ["Charges from +2 to −2 were calculated, in a supercell of 52 atoms whose images lie 10.9 Å apart. There, at one mean-value k-point, away from Γ, VASP relaxed 18 defect structures with PBEsol, and then, with r²SCAN+rVV10, the best at each charge that the defect held. A relaxation stops, often at its first step in the second functional, once it is predicted to gain under 4 meV more in the first or 8 meV in the second, and that gain is counted. One that runs out of steps may have up to 50 meV left. The size correction (after Kumagai and Oba) uses a static permittivity of 28.", "Only the nearest neighbours are listed, so longer bonds may be left out."], "caution": "Some of these results are doubtful; see the notes after them.", "values": {"host_band_gap_eV": 1.03, "stable_charges": [0, -2], "transition_levels": [{"charges": "0/-2", "above_valence_band_eV": 0.66, "below_conduction_band_eV": 0.37}], "formation_energy_with_fermi_level_at_valence_band_top_eV": {"+2": 1.43, "+1": 1.23, "0": 0.51, "-1": 1.31, "-2": 1.83}, "formation_energy_with_fermi_level_in_mid_gap_eV": 0.51, "growth_for_these_energies": {"favours_the_defect": "most", "chemical_potentials_from_elements_at_0_K_eV": {"Se": 0.0, "Si": -1.51}, "in_equilibrium_with": ["the phases into which the crystal would decompose, in its place", "elemental Se", "solid SiSe₂ (structure by analogy)"]}, "opposite_growth": {"chemical_potentials_from_elements_at_0_K_eV": {"Se": -0.23, "Si": -1.06}, "in_equilibrium_with": ["the phases into which the crystal would decompose, in its place", "elemental As", "solid As₂Se₃ from the Materials Project", "solid SiSe₂ (structure by analogy)"], "adds_to_formation_energy_eV": 0.68}, "capture_of_a_carrier": {"charge_before": -2, "captures": "hole", "zero_phonon_line_eV": 0.52, "relaxation_energy_eV": 0.36, "mean_phonon_energy_meV": 9, "huang_rhys_factor": 42.0, "classical_barrier_to_nonradiative_capture_eV": 0.02, "emission_peak_if_radiative_eV": null, "emission_width_at_300_K_eV": null}}, "structure": {"cell": {"a": 10.911}, "sites": [["Si", "4a", 0, 0, 0], ["As", "16e", 0.3853, 0.3853, 0.3853], ["Se", "16e", 0.1207, 0.1207, 0.1207], ["Se", "16e", 0.6193, 0.6193, 0.6193]], "relaxed_in": "r²SCAN+rVV10", "starting_structure": "a calculated one from the Open Quantum Materials Database"}, "ground_state": {"method": "r²SCAN+rVV10", "program": "our DFT code", "energy_above_hull_meV_per_atom": 49, "magnetic_order": "none"}, "notes_on_the_results": {"notes": ["Aligned by the mean electrostatic potential, HSE06's valence-band top lies 0.15 eV below r²SCAN+rVV10's, and its conduction-band bottom 0.18 eV above r²SCAN+rVV10's, whose gap is 0.69 eV with the supercell's settings. Unless it is said below, a deep level stays put while those edges move, so its depth changes by that edge's shift.", "The level (0/−2) takes more than one electron at once (negative U), and there the charge −1 lies 0.14 eV higher.", "At a charge of 0, it has 3 Se at 2.39 Å, where Si had 4 Se at 2.28 Å (of which 1 Se is now 4.08 Å away), and lies 1.7 Å off the site. At a charge of −2, it has 3 Se at 2.50 Å, where Si had 4 Se at 2.28 Å (of which 1 Se is now 3.38 Å away), and lies 0.9 Å off the site.", "These energies put the crystal 49 meV per atom above its competing phases of other formulas, so it is taken as level with them, which narrows the chemical potentials' range or fixes them.", "At a charge of −2 the defect can capture a hole from the valence-band top, which frees 0.52 eV. The atoms then move, by 5.9 amu^½ Å in mass-weighted distance, and give 0.36 eV to phonons, so the emission peaks at 0.16 eV. Of that relaxation, 0.06 eV is the correction for the cell's size, mostly for the ions' polarisation beyond it. The motion and its forces are only those within the cell. By the forces that set off that motion, the phonons' mean energy is 9 meV, and so the Huang–Rhys factor is 42. That makes the band 0.13 eV wide at half its height in the cold, and 0.32 eV at 300 K. The two states' parabolas cross 0.02 eV up, which is the classical barrier to capture without light. Any error in HSE06's gap passes into these energies. This capture is at the level (−1/−2), 0.52 eV above the valence-band top and 0.51 eV below the conduction-band bottom. That isn't among the levels above, since the state at a charge of −1 misses being stable by 0.14 eV where it comes nearest. In that state, with one unpaired electron and 54% of the atoms' spin on three Se, it has 3 Se at 2.44 to 2.47 Å, where Si had 4 Se at 2.28 Å (of which 1 Se is now 3.78 Å away), and lies 1.4 Å off the site. Stiff modes rule the phonons' mean energy, so the Huang–Rhys factor is a lower bound. By these energies so much of what the capture frees goes to phonons that it would hardly give light, so its peak and width are only for information. In our tests in GaN, this method's emission peaks were 0.15 to 0.9 eV too low.", "With the Fermi level less than 0.12 eV below the conduction-band bottom its energy is below zero, so it would form until it had pushed the Fermi level back.", "The remaining notes are on the crystal's structure and ground state.", "At its size, the gap in r²SCAN+rVV10 is typically 20 to 40% too narrow, by our tests, and can be under half the real one."], "on_the_method": {"known_error": "This sort of defect wasn't checked systematically, but donors' levels deeper than 0.1 eV were 0.4 eV from measured ones on average, and anion vacancies' 0.6 eV; formation energies were 0.5 eV off for Schottky and Frenkel pairs, nearly all in halides, and a like calculation of neutral oxygen vacancies was 0.8 eV off."}}, "run_times": {"this_property": ["Our DFT code, r²SCAN single point, 2 runs (13 atoms): 17 s (5×5×5 k-mesh) and 18 s (3×3×3 k-mesh) on 4 vCPUs (Intel Xeon Platinum 8259CL).", "Our DFT code, r²SCAN single point with band energies, 2 runs (13 atoms, 4×4×4 k-mesh): 17 s (bands at 21 k-points) and 30 s (bands at 34 k-points) on 4 vCPUs.", "Our DFT code, HSE06 single point (13 atoms, 4×4×4 k-mesh): 64 s on 16 vCPUs (AMD EPYC).", "Our DFT code, r²SCAN single point with band energies (13 atoms, 4×4×4 k-mesh, bands at 4 k-points): 14 s on 4 vCPUs (AMD EPYC).", "Our DFT code, r²SCAN DFPT Γ-point phonons, permittivity and Born charges with their ground state (13 atoms, 4×4×4 k-mesh, 6×6×6 k-mesh for the density and further k-points of its own for the field's response): 80 s on 16 vCPUs (AMD EPYC).", "pydefect, finite-size charge corrections, 20 runs: 2 to 4 s each on 4 vCPUs, summing to 44 s.", "Its runs, timed or not, include those on the perfect crystal, and any on an element, but not those behind its hull of competing phases."]}}